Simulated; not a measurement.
{"formula": "Ba3TiS5", "space_group": "I4/mcm", "property": "band gap", "method": {"name": "HSE06, without phonons or spin–orbit coupling, but for the values that name the coupling", "program": "dft", "known_error": "In our tests on 150 semiconductors to which it gave 1 to 4 eV, HSE06 missed the measured gap by 0.3 eV on average, and was up to about 1 eV too narrow in ionic ones."}, "notes": ["Coordinates of k are in the reciprocal axes of the conventional cell."], "structure": {"cell": {"a": 8.421, "c": 13.867}, "sites": [["Ba", "4a", 0, 0, 0.25], ["Ba", "8h", 0.1612, 0.6612, 0], ["Ti", "4b", 0, 0.5, 0.25], ["S", "4c", 0, 0, 0], ["S", "16l", 0.1492, 0.6492, 0.3479]], "relaxed_in": "r²SCAN+rVV10", "starting_structure": "a measured one from the Crystallography Open Database"}, "values": {"band_gap_eV": 2.21, "gap_type": "direct", "valence_top_at": "zone-boundary point k = (0, 0, 1)", "conduction_bottom_at": "zone-boundary point k = (0, 0, 1)", "least_direct_gap_eV": 2.21, "band_gap_with_spin_orbit_eV": 2.21}, "ground_state": {"method": "r²SCAN+rVV10", "program": "dft", "energy_above_hull_meV_per_atom": 0, "band_gap_eV": 1.65, "magnetic_order": "none"}, "notes_on_the_results": {"notes": ["Spin–orbit coupling doesn't change the gap in r²SCAN on this structure, and so is taken not to change HSE06's."]}, "run_times": {"this_property": ["HSE06 single point with band energies (18 atoms, 3×3×3 k-mesh, bands at 3 k-points): 3.9 min on 16 vCPUs (Intel Xeon).", "r²SCAN single point, 2 runs (18 atoms): 5 s (3×3×3 k-mesh) and 17 s (75 k-points) on 4 vCPUs.", "r²SCAN single point with band energies (18 atoms, 3×3×3 k-mesh, bands at 38 k-points): 15 s on 16 vCPUs (AMD EPYC).", "r²SCAN single point with band energies (18 atoms, 3×3×3 k-mesh, bands at 17 k-points): 13 s on 4 vCPUs (AMD EPYC).", "r²SCAN+SOC single point with band energies (18 atoms, 3×3×3 k-mesh, with a search for the band edges): 6.2 min on 16 vCPUs (AMD EPYC).", "Together these used 2.8 vCPU-hours.", "Of these, the runs added for a study of the band edges with spin–orbit coupling used 1.8 vCPU-hours."]}}